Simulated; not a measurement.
{"formula": "HfAg2Zn3", "space_group": "P6/mmm", "property": "orbital make-up of the electronic states", "method": {"name": "r²SCAN, with Löwdin's projections of the states", "program": "our DFT code", "known_error": "In our tests on 61 crystals, our DFT code and VASP agreed within 0.05 eV on a centre and 1 point on a share nine times in ten, but another choice of orbitals often changes a share by 10 to 60% of itself, and typically moves a centre by 0.1 eV, or by 0.3 for an early metal's d and 0.7 for a metal's p."}, "notes": ["Our DFT code projects the states on free atoms' orbitals, made orthogonal by Löwdin's method, and our own script averages over energy, so counts and shares are approximate.", "A shell's centre is the mean energy of the middle 80% of its filled states, over all its element's atoms, and its marks are the means around their 10% and 90% points. Its count includes its share of the bonds, so a formally empty shell has one too.", "In our tests against measurement (in arXiv:1505.05245 and arXiv:2007.11150), r²SCAN put the d states of Zn and Cd 1.6 to 3.2 eV too high.", "Energies are from the Fermi level, and states are counted down to −12 eV, or −17 for Hf 5d and Zn 3d. A shell may have gaps between its marks, so its centre is a mean and needn't be a level. Weight in a distant band can pull a mark far out, and the centre too.", "Densities of states are of both spins, and are converged to about 5%, except beside narrow peaks and in dips. Those at the Fermi level are averaged over about 0.1 eV, so beside a steep edge they take in its tail.", "These states are calculated without spin–orbit coupling, which would split Hf 5d."], "caution": "Some of these results are doubtful; see the notes after them.", "structure": {"cell": {"a": 5.108, "c": 4.395}, "sites": [["Hf", "1a", 0, 0, 0], ["Ag", "2c", "1/3", "2/3", 0], ["Zn", "3g", 0.5, 0, 0.5]], "relaxed_in": "r²SCAN", "starting_structure": "a guess, made by putting other elements into a known structure and scaling its cell"}, "values": {"filled_shells": {"Hf 5d": {"electrons_per_atom": 3.4, "centre_eV": -2.09, "lower_mark_eV": -6.6, "upper_mark_eV": -0.4}, "Ag 4d": {"electrons_per_atom": 9.7, "centre_eV": -5.88, "lower_mark_eV": -7.3, "upper_mark_eV": -4.8}, "Zn 3d": {"electrons_per_atom": 10.0, "centre_eV": -7.75, "lower_mark_eV": -8.3, "upper_mark_eV": -6.8}}, "states_at_the_fermi_level_per_eV_per_atom": 0.3, "mean_states_per_eV_per_atom_in_ranges_from_the_fermi_level": {"−1.5 to 0 eV": 0.41, "−0.3 to 0 eV": 0.29, "0 to 0.3 eV": 0.35, "0 to 1.5 eV": 0.41}, "shares_at_the_fermi_level_percent": {"Hf 5d": 48, "Ag 4d": 6, "Zn 3d": 1, "the rest": 46}, "states_at_the_fermi_level_per_eV_per_atom_of_its_element": {"Hf 5d": 0.87, "Ag 4d": 0.052, "Zn 3d": 0.006}}, "ground_state": {"method": "r²SCAN", "program": "our DFT code", "energy_above_hull_meV_per_atom": 150, "magnetic_order": "none"}, "notes_on_the_results": {"notes": ["Within 1.5 eV of the Fermi level the density of states, per eV and atom and averaged over about 0.1 eV, is highest (0.65) at +1.30 eV. Within 1.5 eV of the Fermi level it is lowest (0.29) at −0.15 eV.", "The rest of the states lies in shells that aren't named, such as most elements' outer s, or in no orbital, as between the atoms. At the Fermi level it is so large that the named shells are a poor description. Most metals' empty p shells aren't projected on, so their neighbours' counts and shares take in part of that weight."]}, "run_times": {"this_property": ["Our DFT code, r²SCAN single point with density of states (6 atoms, 8×8×8 k-mesh, 15×15×15 k-mesh for the density of states): 26 s on 4 vCPUs (AMD EPYC)."]}}